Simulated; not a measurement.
{"formula": "Sr3SbN", "space_group": "Pm-3m", "property": "Raman spectrum", "method": {"name": "harmonic modes at Γ, from force constants by displacements in r²SCAN+rVV10, and Born charges by perturbation theory in r²SCAN", "program": "The DFT code, with our own scripts for the modes and their symmetries", "known_error": "In our tests on 40 insulators, half of 110 measured Raman lines were met within 1.4%, and nine in ten within 7%."}, "notes": ["The values leave out spin–orbit coupling.", "The remaining notes are on the crystal's structure and ground state.", "Without spin–orbit coupling, a narrow gap in r²SCAN+rVV10 of a compound of Sb, Te, Hg or Tl can be too wide as well as too narrow."], "caution": "The crystal's structure or ground state is in some doubt; see the notes after the results.", "values": {"lines_allowed_by_symmetry": 0, "strongest_line_cm-1": null, "strongest_line_percent_of_area": null, "strongest_line_efficiency_1e-9_per_cm_per_sr": 0, "total_efficiency_1e-9_per_cm_per_sr": 0, "lines": [], "optical_modes_by_where_symmetry_allows_them": {"infrared": "3T1u", "neither Raman nor infrared": "T2u"}, "mean_electronic_permittivity": 8.24}, "structure": {"cell": {"a": 5.162}, "sites": [["Sr", "3c", 0, 0.5, 0.5], ["Sb", "1a", 0, 0, 0], ["N", "1b", 0.5, 0.5, 0.5]], "relaxed_in": "r²SCAN+rVV10", "starting_structure": "a calculated one from the Materials Project"}, "ground_state": {"method": "r²SCAN+rVV10", "program": "dft", "energy_above_hull_meV_per_atom": 0, "magnetic_order": "none"}, "notes_on_the_results": {"notes": ["There is no first-order Raman line. Weaker scattering by pairs of phonons isn't calculated.", "A separate calculation of its harmonic spectrum, by frozen waves, found no imaginary mode at its own wavevectors.", "The remaining notes are on the crystal's structure and ground state.", "Learned potentials relaxed some other structures of this formula and put them higher, and DFT didn't calculate them, so one may still be lower."]}, "run_times": {"this_property": ["r²SCAN+rVV10 finite-difference Γ-point phonons with their ground state (5 atoms, 7×7×7 k-mesh): 15 s on 16 vCPUs (AMD EPYC).", "r²SCAN DFPT permittivity and Born charges with their ground state (5 atoms, 7×7×7 k-mesh, 14×14×14 k-mesh for the density and further k-points of its own for the field's response): 36 s on 4 vCPUs (AMD EPYC).", "Together these used 6.4 vCPU-minutes."]}}